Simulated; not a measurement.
{"formula": "BaP2", "space_group": "P2_1/c", "property": "relaxed structure and formation energy", "method": {"name": "r²SCAN+rVV10", "program": "dft", "known_error": "On compounds with a large volume per atom in our tests, it missed measured formation enthalpies by 0.06 eV per atom and volumes by 1.7% on average. Its competing phases and elements may have used one too. Put on one zero, their energies agreed within 0.13 meV per atom in nine of ten, but about one magnetic run in fifty ended in another state."}, "notes": ["A learned potential took the relaxation's first steps, and DFT finished it. No distortion of lower symmetry was looked for, except any that an order of spins or orbitals brings, so the crystal may be unstable against one.", "The hull is built from a list of measured and predicted phases of these elements, in the same method. Most of those were relaxed by a learned potential and then loosely by DFT, which in a few left the potential's cell as it was.", "A label such as Ba1 counts that element's sites, in the structure's order.", "The formation energy is relative to bcc Ba and black P (measured enthalpies usually start from red P or else from white P, which lies higher)."], "caution": "Some of these results are doubtful; see the notes after them.", "values": {"formation_energy_eV_per_atom": -1.017, "energy_above_hull_meV_per_atom": 0, "cohesive_energy_eV_per_atom": 4.12, "band_gap_eV": 0.72, "gap_is_direct": true, "least_direct_gap_eV": 0.72, "density_g_per_cm3": 4.14, "volume_Å3_per_atom": 26.62, "magnetic_order": "none", "dimensions_of_bonding": 3, "is_polar": false, "nearest_neighbours_Å": {"P–P": 2.2, "Ba–P": 3.24}, "neighbours": {"Ba1": "6 P (2 at 3.24, 2 at 3.25 and 2 at 3.28 Å) [BaP₆ octahedron, angles 84 to 96°; 4 more P at 4.06 to 4.09 Å]", "Ba2": "12 P at 3.24 to 3.93 Å", "P1": "2 P at 2.20 and 2.21 Å (114° apart) and 4 Ba (2 at 3.24, 1 at 3.26 and 1 at 3.30 Å)", "P2": "2 P at 2.21 and 2.25 Å (110° apart) and 5 Ba at 3.28 to 3.90 Å", "P3": "2 P at 2.20 and 2.25 Å (111° apart) and 4 Ba at 3.25 to 3.40 Å"}, "lowest_mixture_of_other_formulas": [{"formula": "Ba5P9", "space_group": "Fdd2", "share_of_atoms": 0.778, "formation_energy_eV_per_atom": -1.058, "structure_is_from": "the Materials Project"}, {"formula": "BaP3", "space_group": "C2/m", "share_of_atoms": 0.222, "formation_energy_eV_per_atom": -0.849, "structure_is_from": "the Materials Project"}], "energy_above_that_mixture_meV_per_atom": -5}, "structure": {"cell": {"a": 6.372, "b": 12.17, "c": 7.711, "beta": 126.73}, "sites": [["Ba", "2a", 0, 0, 0], ["Ba", "4e", 0.2731, 0.1611, 0.6666], ["P", "4e", 0.1764, 0.7054, 0.3473], ["P", "4e", 0.32, 0.6263, 0.9686], ["P", "4e", 0.4319, 0.6075, 0.3045]], "relaxed_in": "r²SCAN+rVV10", "before_relaxation": {"source": "a calculated one from the Materials Project", "space_group": "P2_1/c", "cell": {"a": 6.443, "b": 12.307, "c": 7.764, "beta": 126.64}, "sites": [["Ba", "2a", 0, 0, 0], ["Ba", "4e", 0.2724, 0.1603, 0.6671], ["P", "4e", 0.18, 0.7034, 0.3484], ["P", "4e", 0.3167, 0.6296, 0.9661], ["P", "4e", 0.4317, 0.6097, 0.3002]]}}, "notes_on_the_results": {"notes": ["Through its 6 P, Ba1 shares faces with 2 Ba, edges with 6 Ba, and corners with 6 Ba (Ba–P–Ba 147 to 153°). Through its 12 P, Ba2 shares faces with 6 Ba, edges with 11 Ba, and corners with 3 Ba.", "Another structure of this formula, one built by analogy with a form of BaAs₂, in space group Pc, is level with the crystal, and has nearly the same volume.", "The relaxed crystal is itself among the listed phases, one from the Materials Project, and the Materials Project or the COD lists a sample in its space group.", "No moments survive from a start with parallel spins.", "The band gap is direct, at Γ.", "At its size, the gap in r²SCAN+rVV10 is typically 20 to 40% too narrow, by our tests, and can be under half the real one."]}, "run_times": {"relaxation_and_ground_state": ["r²SCAN+rVV10 single point (18 atoms, 18 k-points, spin-polarised): 18 s on 4 vCPUs (AMD EPYC).", "r²SCAN+rVV10 single point (18 atoms, 84 k-points): 10 s on 16 vCPUs (AMD EPYC).", "r²SCAN+rVV10 relaxation (18 atoms, 40 k-points, 5 steps): 11 s on 16 vCPUs (AMD EPYC).", "r²SCAN+rVV10 single point with band energies, 2 runs (18 atoms, 48 k-points): 8 s (bands at 5 k-points) and 18 s (bands at 122 k-points) on 16 vCPUs (AMD EPYC).", "Together these used 14 vCPU-minutes."]}}